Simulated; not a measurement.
{"formula": "Mn2Pd4Cu3", "space_group": "C2/m", "property": "plasma frequency and Fermi velocity", "method": {"name": "r²SCAN", "program": "The DFT code and BoltzTraP2 26.3.1", "known_error": "In our tests on 28 metals, its plasma frequencies missed the measured ones by 13% in the median and were mostly too high, most of all in the magnets Fe and FeSn, at 1.7 and 2.6 times the measured."}, "notes": ["BoltzTraP2 interpolated the bands from 1828 irreducible k-points. The sums over the Fermi surface are at 300 K, without spin–orbit coupling. The plasma frequency is Drude's, unscreened. All electrons are taken to have one mean free path λ, which isn't calculated. Correlations that make electrons heavier are left out.", "These are the figures of the magnetic order that is given, and can change much with that order.", "The remaining notes are on the crystal's structure and ground state.", "r²SCAN can give a metal moments that are too large, or that the real one lacks, and can choose the wrong order."], "values": {"plasma_frequency_eV": 3.75, "rms_fermi_velocity_1e5_m_per_s": 5.32, "resistivity_times_mean_free_path_1e-16_ohm_m2": 19.8, "lowest_plasma_frequency_eV": 3.29, "highest_plasma_frequency_eV": 4.38, "resistivity_times_mean_free_path_along_best_axis_1e-16_ohm_m2": 15.1, "resistivity_times_mean_free_path_along_worst_axis_1e-16_ohm_m2": 23.9}, "structure": {"cell": {"a": 8.292, "b": 3.879, "c": 8.019, "beta": 106.29}, "sites": [["Mn", "4i", 0.3257, 0, 0.7758], ["Pd", "4i", 0.0137, 0, 0.3374], ["Pd", "4i", 0.3372, 0, 0.1133], ["Cu", "2a", 0, 0, 0], ["Cu", "4i", 0.3396, 0, 0.449]], "relaxed_in": "r²SCAN", "starting_structure": "a calculated one from the Alexandria database"}, "ground_state": {"method": "r²SCAN", "program": "dft", "energy_above_hull_meV_per_atom": 29, "magnetic_order": "antiferromagnetic"}, "notes_on_the_results": {"notes": ["The plasma frequency is 4.38 eV at 8° from the normal to the ab plane, 3.49 at 8° from a and 3.29 along b, with a root mean square of 3.75. On their own k-mesh, these sums have 0.26 states per eV and atom at the Fermi level.", "The resistivity times λ is 15.1 × 10⁻¹⁶ Ω m² at 6° from the normal to the ab plane, 23.3 at 6° from a and 23.9 along b, with a harmonic mean of 19.8."]}, "run_times": {"this_property": ["r²SCAN single point with band energies, 20 runs (18 atoms, 405 k-points, spin-polarised): from 39 s (bands at 82 k-points) to 2.4 min (bands at 160 k-points) on 16 vCPUs, summing to 25 min.", "BoltzTraP2, band interpolation and Boltzmann transport, 4 runs (18 atoms, 16 bands): from 5 s (82 irreducible k-points) to 24 s (1,828 irreducible k-points) on 4 vCPUs (AMD EPYC), summing to 47 s.", "Together these used 6.7 vCPU-hours."]}}